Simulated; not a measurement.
{"formula": "MgIn2O4", "space_group": "Imma", "property": "electronic permittivity and Born charges", "method": {"name": "HSE06 perturbation theory, with the ions held, on the structure from r²SCAN", "program": "dft", "known_error": "In our tests of HSE06 on 19 crystals without moments, the electronic permittivity was typically 2% from the measured one, and at worst 35% too low."}, "notes": ["The indices and the reflectance, at normal incidence, hold well below the gap and above the vibrations, and the polarisability is by Clausius and Mossotti's relation. A single permittivity is a mean over directions, and the single index and the reflectance follow from the mean electronic permittivity. The principal indices are listed lowest first, and the birefringence is their spread.", "Tensors have x along a and y in the plane of a and b, and a Born tensor is that of the atom at its site's listed position, with a row for each direction of the field. An element's sites are numbered in the structure's order.", "The structure's stability wasn't tested in HSE06.", "The remaining notes are on the crystal's structure and ground state.", "The gap of an oxide of Zn, Cd, In or tetravalent Sn in r²SCAN is often half the real one."], "structure": {"cell": {"a": 6.241, "b": 6.357, "c": 8.847}, "sites": [["Mg", "4c", 0.25, 0.25, 0.25], ["In", "4a", 0, 0, 0], ["In", "4e", 0, 0.25, 0.6308], ["O", "8h", 0, 0.0241, 0.2428], ["O", "8i", 0.2358, 0.25, 0.0119]], "relaxed_in": "r²SCAN", "starting_structure": "a calculated one from the Materials Project"}, "values": {"electronic_permittivity": 3.74, "refractive_index": 1.93, "principal_refractive_indices": [1.917, 1.939, 1.948], "birefringence": 0.031, "reflectance_below_the_gap": 0.101, "electronic_polarisability_Å3_per_formula_unit": 10.0, "electronic_permittivity_tensor": [[3.68, 0, 0], [0, 3.8, 0], [0, 0, 3.76]], "born_charges_e": [{"site": "Mg", "mean": 2.17, "tensor": [[2.07, 0, 0.14], [0, 2.29, 0], [0.17, 0, 2.16]]}, {"site": "In1", "mean": 3.22, "tensor": [[3.05, 0, 0], [0, 3.39, -0.24], [0, -0.22, 3.23]]}, {"site": "In2", "mean": 3.07, "tensor": [[3.27, 0, 0], [0, 2.86, 0], [0, 0, 3.09]]}, {"site": "O1", "mean": -2.06, "tensor": [[-1.71, 0, 0], [0, -2.2, 0.36], [0, 0.33, -2.26]]}, {"site": "O2", "mean": -2.18, "tensor": [[-2.48, 0, 0.36], [0, -2.07, 0], [0.39, 0, -1.98]]}]}, "ground_state": {"method": "r²SCAN", "program": "dft", "energy_above_hull_meV_per_atom": 33, "magnetic_order": "none"}, "run_times": {"this_property": ["HSE06 single point (14 atoms, 3×3×3 k-mesh): 16 s on 16 vCPUs (Intel Xeon).", "HSE06 DFPT permittivity and Born charges with their ground state (14 atoms, 3×3×3 k-mesh, further k-points of its own for the field's response): 2.1 min on 16 vCPUs (Intel Xeon).", "Together these used 37 vCPU-minutes."]}}